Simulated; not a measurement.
{"formula": "CaCuP2O7", "space_group": "P-1", "property": "band gap and magnetic moments under pressure", "method": {"name": "r²SCAN, from cells of slightly less and more volume with the shape and atoms relaxed, at 0 K", "program": "dft", "known_error": "In our tests of r²SCAN on nine mostly stiff crystals without moments, the gap's dE/d ln V was on average 1.0 eV from the measured one and its dE/dP 7 meV per GPa, though a soft crystal's error per GPa can be many times that, and those tests say nothing of a magnet's slopes."}, "notes": ["The remaining notes are on the crystal's structure and ground state.", "r²SCAN can choose the wrong magnetic order, or give one to a crystal that really has none."], "caution": "The crystal's structure or ground state is in some doubt; see the notes after the results.", "structure": {"cell": {"a": 6.209, "b": 6.375, "c": 7.057, "alpha": 68.24, "beta": 85.91, "gamma": 82.38}, "sites": [["Ca", "2i", 0.1528, 0.2259, 0.3589], ["Cu", "2i", 0.3386, 0.3968, 0.7448], ["P", "2i", 0.1589, 0.7359, 0.2363], ["P", "2i", 0.3692, 0.8633, 0.827], ["O", "2i", 0.0225, 0.4032, 0.769], ["O", "2i", 0.0904, 0.8883, 0.3533], ["O", "2i", 0.2163, 0.8946, 0.0113], ["O", "2i", 0.2593, 0.7152, 0.7453], ["O", "2i", 0.3651, 0.1095, 0.673], ["O", "2i", 0.3556, 0.5595, 0.3208], ["O", "2i", 0.407, 0.239, 0.0923]], "relaxed_in": "r²SCAN", "starting_structure": "a calculated one from the Alexandria database"}, "values": {"gap_slope_with_pressure_meV_per_GPa": -24.7, "gap_slope_with_log_volume_eV": 1.89, "least_direct_gap_slope_with_log_volume_eV": 1.78, "log_moment_slope_with_log_volume": -0.01, "hydrostatic_bulk_modulus_GPa": 76.7}, "ground_state": {"method": "r²SCAN", "program": "dft", "energy_above_hull_meV_per_atom": 24, "band_gap_eV": 1.52, "magnetic_order": "antiferromagnetic"}, "notes_on_the_results": {"notes": ["With 2% less and more volume (steps of 0.02 in ln V), and the shape and atoms relaxed, in the same magnetic order, the pressure changes by +1.62 and −1.45 GPa, which is a bulk modulus of 76.7 GPa. Each 1% of volume changes a by 0.25%, b by 0.11% and c by 0.55%, and the angles too.", "The r²SCAN gap changes by −42 meV when squeezed and by +34 meV when stretched, so dE/d ln V is 1.89 eV and dE/dP is −24.7 meV per GPa.", "The least direct gap changes by −37 meV when squeezed and by +34 meV when stretched, so its dE/d ln V is 1.78 eV and its dE/dP is −23.3 meV per GPa.", "The integral of the spin density's size, which is 0.09 μB per atom, changes by +0.02% when squeezed and by −0.03% when stretched, so d ln m/d ln V is −0.01.", "The remaining notes are on the crystal's structure and ground state.", "The crystal lies 24 meV per atom above another structure of this formula, a measured one (COD 1001428) in space group P2_1/c.", "Without a U, the gap in r²SCAN of a compound with moments on an open d shell can be several times too narrow."]}, "run_times": {"this_property": ["r²SCAN relaxation in a fixed cell, 11 runs (44 atoms, 80 k-points, spin-polarised): from 2.6 min to 8.4 min (both of those: 7 steps) on 16 vCPUs, summing to 56 min.", "r²SCAN single point with band energies, 3 runs (44 atoms, 80 k-points, spin-polarised): from 1.8 min (bands at 52 k-points) to 2.4 min (bands at 53 k-points) on 16 vCPUs (Intel Xeon), summing to 6.4 min.", "Together these used 17 vCPU-hours."]}}